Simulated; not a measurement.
{"formula": "Cs2ThI4Br2", "space_group": "C2/m", "property": "relaxed structure and formation energy", "method": {"name": "r²SCAN+rVV10", "program": "our DFT code"}, "notes": ["A learned potential took the relaxation's first steps, and DFT finished it. No distortion of lower symmetry was looked for, except any that an order of spins or orbitals brings, so the crystal may be unstable against one.", "The values with spin–orbit coupling rest on a further run, with no atom moved. All the others leave it out. In our tests on ThN and ThTe, the coupling raised the formation energy by 0.01 eV per atom in our DFT code, but by 0.06 and 0.03 in VASP.", "The hull is built from a list of measured and predicted phases of these elements, in the same method. Most of those were relaxed by a learned potential and then loosely by DFT, which in a few left the potential's cell as it was.", "In our tests the cohesive energies of Th to Cm missed by up to 1 eV per atom.", "The formation energy is relative to bcc Cs, fcc Th, solid I₂ and solid Br₂.", "Our list of phases has no other structure of this formula, so none was compared.", "Thorium has no stable isotope, so this crystal is radioactive.", "The gap of a halide in r²SCAN+rVV10 is typically 25 to 35% too narrow, by our tests.", "With spin–orbit coupling a gap in r²SCAN+rVV10 is usually too narrow, so it needn't be nearer the real one than the gap without."], "structure": {"cell": {"a": 13.854, "b": 8.465, "c": 6.773, "beta": 95.39}, "sites": [["Cs", "4i", 0.3404, 0, 0.7243], ["Th", "2a", 0, 0, 0], ["I", "8j", 0.1001, 0.2592, 0.774], ["Br", "4i", 0.1584, 0, 0.2887]], "relaxed_in": "r²SCAN+rVV10", "before_relaxation": {"source": "a calculated one from the Alexandria database", "space_group": "C2/m", "cell": {"a": 14.353, "b": 8.65, "c": 7.144, "beta": 97.02}, "sites": [["Cs", "4i", 0.3371, 0, 0.7236], ["Th", "2a", 0, 0, 0], ["I", "8j", 0.0974, 0.2554, 0.7908], ["Br", "4i", 0.1535, 0, 0.2869]]}}, "values": {"formation_energy_eV_per_atom": -1.782, "energy_above_hull_meV_per_atom": 5, "cohesive_energy_eV_per_atom": 3.64, "band_gap_eV": 3.63, "gap_is_direct": true, "least_direct_gap_eV": 3.63, "density_g_per_cm3": 4.89, "volume_Å3_per_atom": 43.93, "magnetic_order": "none", "formation_energy_with_spin_orbit_eV_per_atom": -1.773, "band_gap_with_spin_orbit_eV": 3.49, "least_direct_gap_with_spin_orbit_eV": 3.49, "dimensions_of_bonding": 3, "is_polar": false, "nearest_neighbours_Å": {"Th–Br": 2.8, "Th–I": 3.08, "Cs–Br": 3.7}, "neighbours": {"Cs": "3 Br (1 at 3.70 and 2 at 4.23 Å) and 8 I at 3.98 to 4.12 Å [1 more Br at 4.77 Å]", "Th": "2 Br at 2.80 Å (180° apart) and 4 I at 3.08 Å [ThBr₂I₄ octahedron]", "I": "1 Th at 3.08 Å and 4 Cs at 3.98 to 4.12 Å", "Br": "1 Th at 2.80 Å and 3 Cs (1 at 3.70 and 2 at 4.23 Å)"}, "lowest_mixture_of_other_formulas": [{"formula": "Cs2ThI6", "space_group": "Fm-3m", "share_of_atoms": 0.667, "formation_energy_eV_per_atom": -1.638, "structure_is_from": "OQMD"}, {"formula": "Cs2ThBr6", "space_group": "P-3m1", "share_of_atoms": 0.333, "formation_energy_eV_per_atom": -2.087, "structure_is_by_analogy": true}], "energy_above_that_mixture_meV_per_atom": 5}, "notes_on_the_results": {"notes": ["No moments survive from a start with parallel spins.", "The band gap is direct, at Γ."], "on_the_method": {"known_error": "On compounds with a large volume per atom in our tests, it missed measured formation enthalpies by 0.06 eV per atom and volumes by 1.7% on average. Its competing phases and elements may have used any of our builds. Put on one zero, their energies agreed within 0.13 meV per atom in nine of ten, but about one magnetic run in fifty ended in another state."}}, "run_times": {"relaxation_and_ground_state": ["The learned potential PET-MAD, first guess at the structure, which DFT may not use (9 atoms): 11 s on 4 vCPUs (AMD EPYC).", "Our DFT code, r²SCAN+rVV10 single point, 2 runs (9 atoms): 6 s (18 k-points) and 13 s (24 k-points, spin-polarised) on 4 vCPUs (Intel Xeon).", "Our DFT code, r²SCAN+rVV10 relaxation, 2 runs (9 atoms): 6 s (105 k-points, 2 steps) and 8 s (24 k-points, 7 steps) on 16 vCPUs.", "Our DFT code, r²SCAN+rVV10 single point with band energies (9 atoms, 30 k-points, bands at 68 k-points): 17 s on 16 vCPUs (AMD EPYC).", "Our DFT code, r²SCAN+rVV10 single point with band energies (9 atoms, 30 k-points, bands at 25 k-points): 16 s on 4 vCPUs (Intel Xeon).", "Our DFT code, r²SCAN+rVV10+SOC single point with band energies, 2 runs (9 atoms, 18 k-points): 9 s (with a search for the band edges over many further k-points) and 14 s (bands at 10 k-points) on 16 vCPUs (Intel Xeon).", "Together these used 17 vCPU-minutes."]}}